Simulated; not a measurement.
{"formula": "MgHf2ZrN4", "space_group": "Imma", "property": "electric field gradients and quadrupole couplings", "method": {"name": "r²SCAN", "program": "dft", "known_error": "In our tests on 74 crystals, 83 quadrupole couplings of various elements lay typically 10% from the measured ones, and within 25% four times in five, though small ones can be far off."}, "notes": ["The gradients are for atoms at rest. Vzz is the tensor's principal value of largest size. A coupling is the size of eQVzz/h, for the isotope's tabulated quadrupole moment Q (Stone, IAEA, INDC(NDS)-0833, 2021). A site's number counts its element's sites in the structure's order.", "Spin–orbit coupling is left out, which can move the gradients at and beside Hf. In our tests it moved some heavy elements' by next to nothing, and Bi's in Bi₂Se₃ by over half."], "structure": {"cell": {"a": 6.381, "b": 6.386, "c": 9.01}, "sites": [["Mg", "4a", 0, 0, 0], ["Hf", "4b", 0, 0, 0.5], ["Hf", "4c", 0.25, 0.25, 0.25], ["Zr", "4d", 0.25, 0.25, 0.75], ["N", "8h", 0, 0.0053, 0.2492], ["N", "8i", 0.246, 0.25, 0.4978]], "relaxed_in": "r²SCAN", "starting_structure": "a calculated one from the Alexandria database"}, "values": {"sites": {"Mg": {"Vzz_1e21_V_per_m2": -0.1, "asymmetry": 0.04, "isotope": "25Mg", "quadrupole_coupling_size_MHz": 0.501, "highest_NQR_line_MHz": 0.15}, "Hf1": {"Vzz_1e21_V_per_m2": 2.53, "asymmetry": 0.29, "isotope": "177Hf", "quadrupole_coupling_size_MHz": 206, "highest_NQR_line_MHz": 43.9}, "Hf2": {"Vzz_1e21_V_per_m2": -1.44, "asymmetry": 0.36, "isotope": "177Hf", "quadrupole_coupling_size_MHz": 117, "highest_NQR_line_MHz": 24.8}, "Zr": {"Vzz_1e21_V_per_m2": 0.65, "asymmetry": 0.32, "isotope": "91Zr", "quadrupole_coupling_size_MHz": 2.76, "highest_NQR_line_MHz": 0.812}, "N1": {"Vzz_1e21_V_per_m2": 0.68, "asymmetry": 0.0, "Vzz_axis": "along c (along its bonds to Hf and Mg)", "isotope": "14N", "quadrupole_coupling_size_MHz": 0.335, "highest_NQR_line_MHz": 0.252}, "N2": {"Vzz_1e21_V_per_m2": -0.7, "asymmetry": 0.12, "Vzz_axis": "along c (along its bonds to Hf and Zr)", "isotope": "14N", "quadrupole_coupling_size_MHz": 0.347, "highest_NQR_line_MHz": 0.271}}}, "ground_state": {"method": "r²SCAN", "program": "dft", "energy_above_hull_meV_per_atom": 31, "magnetic_order": "none"}, "notes_on_the_results": {"notes": ["By Löwdin's projections, N1's p orbital along the axis of Vzz holds 1.47 electrons, and the two across it 1.45 each on average; N2's p orbital along the axis of Vzz holds 1.47 electrons, and the two across it 1.49 each on average. These counts move charge from anions to cations, so they compare only between sites with like neighbours, and to about 0.03 electron. In our tests an imbalance of under 0.2 electron followed the gradient poorly.", "At Mg, Hf1, Hf2 and Zr, a coarser mesh of k-points may change the gradient by up to a quarter, or by 0.04 × 10²¹ V/m² where it is small."]}, "run_times": {"this_property": ["r²SCAN single point with electric field gradients, 2 runs (16 atoms): 15 s (10×10×10 k-mesh) and 16 s (8×8×8 k-mesh) on 16 vCPUs.", "r²SCAN single point (16 atoms, 8×8×8 k-mesh): 18 s on 16 vCPUs (AMD EPYC).", "Together these used 13 vCPU-minutes."]}}